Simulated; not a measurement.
{"formula": "Ca2MgWO6", "space_group": "P2_1/c", "property": "relaxed structure and formation energy", "method": {"name": "r²SCAN", "program": "dft", "known_error": "On oxides and halides in our tests, it missed measured formation enthalpies by 0.07 eV per atom and volumes by 1% on average. Its competing phases and elements may have used one too. Put on one zero, their energies agreed within 0.13 meV per atom in nine of ten, but about one magnetic run in fifty ended in another state."}, "notes": ["A learned potential took the relaxation's first steps, and DFT finished it. No distortion of lower symmetry was looked for, except any that an order of spins or orbitals brings, so the crystal may be unstable against one.", "The values with spin–orbit coupling rest on a further run, with no atom moved. All the others leave it out.", "The hull is built from a list of measured and predicted phases of these elements, in the same method. Most of those were relaxed by a learned potential and then loosely by DFT, which in a few left the potential's cell as it was.", "In our tests the cohesive energies of 22 transition metals missed by 0.4 eV per atom on average, and a compound carries its elements' errors in proportion.", "A label such as O1 counts that element's sites, in the structure's order.", "The formation energy is relative to fcc Ca, hcp Mg, bcc W and O₂ molecules.", "Our list of phases has no other structure of this formula, so none was compared.", "In a wide-gap oxide of Ti, V, Nb, Ta, Mo or W, the gap in r²SCAN is typically 0 to 15% below the measured edge of absorption, by our tests."], "values": {"formation_energy_eV_per_atom": -3.013, "energy_above_hull_meV_per_atom": 0, "cohesive_energy_eV_per_atom": 6.1, "band_gap_eV": 3.83, "gap_is_direct": false, "least_direct_gap_eV": 3.92, "density_g_per_cm3": 5.52, "volume_Å3_per_atom": 11.56, "magnetic_order": "none", "formation_energy_with_spin_orbit_eV_per_atom": -3.008, "band_gap_with_spin_orbit_eV": 3.75, "least_direct_gap_with_spin_orbit_eV": 3.82, "dimensions_of_bonding": 3, "is_polar": false, "nearest_neighbours_Å": {"W–O": 1.92, "Mg–O": 2.06, "Ca–O": 2.33}, "neighbours": {"Ca": "8 O at 2.33 to 2.73 Å [1 more O at 3.15 Å]", "Mg": "6 O (2 at 2.06, 2 at 2.08 and 2 at 2.09 Å) [MgO₆ octahedron]", "W": "6 O (4 at 1.92 and 2 at 1.93 Å) [WO₆ octahedron]", "O1": "1 W at 1.92 Å, 1 Mg at 2.08 Å and 3 Ca (1 at 2.35, 1 at 2.60 and 1 at 2.67 Å)", "O2": "1 W at 1.93 Å, 1 Mg at 2.09 Å and 3 Ca (1 at 2.36, 1 at 2.57 and 1 at 2.73 Å)", "O3": "1 W at 1.92 Å, 1 Mg at 2.06 Å and 2 Ca at 2.33 and 2.41 Å"}, "shortest_distances_of_other_pairs_Å": {"Ca–Mg": 3.14, "Ca–W": 3.16, "Ca–Ca": 3.79, "Mg–W": 3.85}, "lowest_mixture_of_other_formulas": [{"formula": "Ca3WO6", "space_group": "R-3", "share_of_atoms": 0.5, "formation_energy_eV_per_atom": -3.067, "structure_is_from": "the Materials Project"}, {"formula": "CaWO4", "space_group": "I4_1/a", "share_of_atoms": 0.3, "formation_energy_eV_per_atom": -2.876, "structure_is_from": "the Materials Project"}, {"formula": "MgO", "space_group": "Fm-3m", "share_of_atoms": 0.2, "formation_energy_eV_per_atom": -2.973, "structure_is_from": "the Materials Project"}], "energy_above_that_mixture_meV_per_atom": -22}, "measured": ["Measured at 293 K: a = 5.420 Å, b = 5.548 Å, c = 9.421 Å and β = 125.03° (Yang et al., Acta Crystallographica C, 2003; COD 2013468). The relaxed volume is 0.4% smaller. In the measured cell, the relaxed fractional coordinates put every atom within 0.03 Å of its measured place.", "The measured highest Raman-active phonon that isn't an LO mode is 836 cm⁻¹, by Raman scattering, on a powder (Andrews et al., Dalton Transactions, 2015).", "Measured: volume 11.60 Å³/atom (293 K, diffraction)."], "structure": {"cell": {"a": 5.402, "b": 5.556, "c": 9.396, "beta": 124.95}, "sites": [["Ca", "4e", 0.2362, 0.0509, 0.7478], ["Mg", "2a", 0, 0, 0], ["W", "2d", 0.5, 0, 0.5], ["O", "4e", 0.17, 0.1953, 0.4563], ["O", "4e", 0.2589, 0.7162, 0.4509], ["O", "4e", 0.3483, 0.0276, 0.2595]], "relaxed_in": "r²SCAN", "before_relaxation": {"source": "a measured one from the Crystallography Open Database", "space_group": "P2_1/c", "cell": {"a": 5.42, "b": 5.548, "c": 9.421, "beta": 125.03}, "sites": [["Ca", "4e", 0.2372, 0.0469, 0.748], ["Mg", "2a", 0, 0, 0], ["W", "2d", 0.5, 0, 0.5], ["O", "4e", 0.1715, 0.1963, 0.4581], ["O", "4e", 0.2595, 0.7162, 0.4536], ["O", "4e", 0.3443, 0.0252, 0.2598]]}}, "notes_on_the_results": {"notes": ["Through its 8 O, Ca shares faces with 1 Mg and 1 W, edges with 4 Ca, 2 Mg and 2 W, and corners with 6 Ca, 1 Mg and 1 W. Through its 6 O, Mg shares faces with 2 Ca, edges with 4 Ca, and corners with 2 Ca and 6 W. Through its 6 O, W shares faces with 2 Ca, edges with 4 Ca, and corners with 2 Ca and 6 Mg.", "The Ca₃WO₆ in the mixture lies 8 meV per atom below a measured form, which is in space group P2_1/c (COD 1563081).", "The relaxed crystal is itself among the listed phases, one from the Materials Project, and the Materials Project or the COD lists a sample in its space group.", "No moments survive from a start with parallel spins.", "The band gap is indirect, from a point near k = (0.39, 0, −0.61) to Γ. The least direct gap lies at Γ. Here k is in the reciprocal axes of the conventional cell."]}, "run_times": {"relaxation_and_ground_state": ["r²SCAN single point, 2 runs (20 atoms, 36 k-points): 11 s and 26 s (spin-polarised) on 4 vCPUs.", "r²SCAN single point (20 atoms, 180 k-points): 10 s on 16 vCPUs (AMD EPYC).", "r²SCAN relaxation (20 atoms, 36 k-points, 4 steps): 10 s on 16 vCPUs (AMD EPYC).", "r²SCAN single point with band energies (20 atoms, 36 k-points, bands at 97 k-points): 12 s on 16 vCPUs (AMD EPYC).", "r²SCAN single point with band energies (20 atoms, 36 k-points, bands at 30 k-points): 17 s on 4 vCPUs (AMD EPYC).", "r²SCAN+SOC single point with band energies (20 atoms, 36 k-points, bands at 14 k-points): 12 s on 16 vCPUs (AMD EPYC).", "Together these used 15 vCPU-minutes."]}}